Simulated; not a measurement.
{"formula": "MgSnAsP", "space_group": "I2_12_12_1", "property": "point defect", "of": {"defect": "O on As's site"}, "method": {"name": "r²SCAN+rVV10 supercell at one k-point, searched from several starting structures in PBEsol, corrected for its size, and set against HSE06's band edges", "program": "VASP 6.6.1, with our DFT code for the band edges and the permittivity, and pydefect 0.10.1 for the correction", "known_error": "Twenty donors' levels were 0.15 eV from measured ones on average, but the seven deeper than 0.1 eV were 0.4 off and the worst 1.4; formation energies were 0.5 eV off for Schottky and Frenkel pairs, nearly all in halides, and a like calculation of neutral oxygen vacancies was 0.8 eV off."}, "notes": ["Charges from +1 to −1 were calculated, in a supercell of 48 atoms whose images lie 11.1 Å apart. There, at one mean-value k-point, away from Γ, VASP relaxed eight defect structures with PBEsol, and then, with r²SCAN+rVV10, the best at each charge that the defect held. A relaxation stops, often at its first step in the second functional, once it is predicted to gain under 4 meV more in the first or 8 meV in the second, and that gain is counted. One that runs out of steps may have up to 50 meV left. The size correction (after Kumagai and Oba) uses a static permittivity of 10.9 to 11.8 by axis.", "O₂ is taken as no richer than at 1000 K and 1 bar, and all else is at 0 K.", "Only the nearest neighbours are listed, so longer bonds may be left out.", "The remaining notes are on the crystal's structure and ground state.", "The gap in r²SCAN+rVV10 is typically 20 to 30% too narrow, by our tests."], "values": {"host_band_gap_eV": 1.71, "stable_charges": [1, 0, -1], "transition_levels": [{"charges": "+1/0", "above_valence_band_eV": 0.58, "below_conduction_band_eV": 1.14}, {"charges": "0/-1", "above_valence_band_eV": 0.91, "below_conduction_band_eV": 0.8}], "formation_energy_with_fermi_level_at_valence_band_top_eV": {"+1": 2.23, "0": 2.8, "-1": 3.71}, "formation_energy_with_fermi_level_in_mid_gap_eV": 2.8, "growth_for_these_energies": {"favours_the_defect": "most", "chemical_potentials_from_elements_at_0_K_eV": {"O": -4.83, "As": -0.18}, "in_equilibrium_with": ["solid Sn₄As₃ from the Materials Project", "solid Mg₃P₂ from the Materials Project", "solid MgP₄ from the Materials Project", "solid MgO from the Materials Project"]}, "unpaired_electrons": {"+1": 0, "0": 1, "-1": 0}, "capture_of_a_carrier": {"charge_before": -1, "captures": "hole", "zero_phonon_line_eV": 0.91, "relaxation_energy_eV": 0.42, "mean_phonon_energy_meV": 21, "huang_rhys_factor": 19.4, "classical_barrier_to_nonradiative_capture_eV": 0.15, "emission_peak_if_radiative_eV": 0.49, "emission_width_at_300_K_eV": 0.35}}, "structure": {"cell": {"a": 5.934, "b": 6.011, "c": 11.674}, "sites": [["Mg", "4c", 0, 0.25, 0.1169], ["Sn", "4c", 0, 0.25, 0.6235], ["As", "4a", 0.7562, 0, 0.25], ["P", "4b", 0.25, 0.9916, 0]], "relaxed_in": "r²SCAN+rVV10", "starting_structure": "a calculated one from the Open Quantum Materials Database"}, "ground_state": {"method": "r²SCAN+rVV10", "program": "our DFT code", "energy_above_hull_meV_per_atom": 3, "magnetic_order": "none"}, "notes_on_the_results": {"notes": ["Aligned by the mean electrostatic potential, HSE06's valence-band top lies 0.22 eV below r²SCAN+rVV10's, and its conduction-band bottom 0.11 eV above r²SCAN+rVV10's, whose gap is 1.38 eV with the supercell's settings. These values leave out spin–orbit coupling, which narrows the ground state's gap by 0.04 eV. Unless it is said below, a deep level stays put while those edges move, so its depth changes by that edge's shift.", "At a charge of +1, it has 2 Mg at 2.14 Å and 2 Sn at 2.33 Å, where As had 2 Mg at 2.60 Å and 2 Sn at 2.60 Å. At a charge of 0, with one unpaired electron and 42% of the atoms' spin on one Sn, it has 2 Mg at 2.01 Å and 1 Sn at 2.08 Å, where As had 2 Mg at 2.60 Å and 2 Sn at 2.60 Å (of which 1 Sn is now 3.15 Å away), and lies 0.6 Å off the site. At a charge of −1, it has 2 Mg at 1.99 Å and 1 Sn at 2.04 Å, where As had 2 Mg at 2.60 Å and 2 Sn at 2.60 Å (of which 1 Sn is now 3.16 Å away), and lies 0.8 Å off the site, and one Mg atom has moved 0.8 Å towards the defect's site.", "These energies put the crystal 3 meV per atom above its competing phases of other formulas, which is within the functional's error, so it is taken as level with them, which narrows the chemical potentials' range or fixes them.", "At a charge of −1 the defect can capture a hole from the valence-band top, which frees 0.91 eV. The atoms then move, by 5.4 amu^½ Å in mass-weighted distance, and give 0.42 eV to phonons, so the emission peaks at 0.49 eV. Of that relaxation, 0.04 eV is the correction for the cell's size, mostly for the ions' polarisation beyond it. The motion and its forces are only those within the cell. By the forces that set off that motion, the phonons' mean energy is 21 meV, and so the Huang–Rhys factor is 19. That makes the band 0.22 eV wide at half its height in the cold, and 0.35 eV at 300 K. The two states' parabolas cross 0.15 eV up, which is the classical barrier to capture without light. Any error in HSE06's gap passes into these energies. Stiff modes rule the phonons' mean energy, so the Huang–Rhys factor is a lower bound. In our tests in GaN, this method's emission peaks were 0.15 to 0.9 eV too low."]}, "run_times": {"this_property": ["Our DFT code, r²SCAN single point, 2 runs (8 atoms): 4 s (48 k-points) and 14 s (200 k-points) on 4 vCPUs.", "Our DFT code, r²SCAN single point with band energies, 3 runs (8 atoms): from 5 s (5×5×5 k-mesh, bands at 4 k-points) to 22 s (48 k-points, bands at 76 k-points) on 4 vCPUs, summing to 41 s.", "Our DFT code, HSE06 single point with band energies (8 atoms, 75 k-points, bands at 3 k-points): 69 s on 16 vCPUs (AMD EPYC).", "Our DFT code, r²SCAN DFPT Γ-point phonons, permittivity and Born charges with their ground state (8 atoms, 135 k-points, 540-point k-mesh for the density and further k-points of its own for the field's response): 82 s on 16 vCPUs (AMD EPYC).", "pydefect, finite-size charge corrections, 8 runs: 2 to 3 s each on 4 vCPUs (AMD EPYC), summing to 18 s.", "Its runs, timed or not, include those on the perfect crystal, and any on an element, but not those behind its hull of competing phases."]}}